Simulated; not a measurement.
{"formula": "VNi2Pd", "space_group": "I4/mmm", "property": "magnetocrystalline anisotropy and orbital moments", "method": {"name": "r²SCAN with spin–orbit coupling, in the projected form, by second variation, summed by tetrahedra", "program": "dft", "known_error": "On 20 ferromagnetic metals in our tests, given their measured structures and orders, it had the measured easy direction for 16 and the anisotropy constant within a factor of two for 10, but another order can reverse its sign. r²SCAN has no unique form for spins that can tilt. On 60 random magnets with small cells, in the DFT code but with smearing, older PAW data and coarser k-meshes, the spin–orbit part in its multicollinear form, which we trust less, differed from the projected form's by a median of 21%, and had the other sign for 6. In the projected form, second variation came within 10% of self-consistent runs for 56 of the 58 of those that had both."}, "notes": ["The anisotropy is for 0 K, and includes the dipolar energy. We haven't tested the orbital moments against measurements.", "The remaining notes are on the crystal's structure and ground state.", "r²SCAN can give a metal moments that are too large, or that the real one lacks, and can choose the wrong order."], "values": {"anisotropy_constant_MJ_per_m3": 0.087, "anisotropy_energy_meV_per_magnetic_atom": 0.026, "easy_axis": "[110]", "hard_axis": "[1 −1 0]", "direction_is_clear_of_the_k_point_error": true, "orbital_moments_μB": {"spins along [110]": {"V": -0.008, "Pd": 0.006}, "spins along c": {"V": 0.004, "Pd": 0.002}}}, "structure": {"cell": {"a": 3.641, "c": 7.302}, "sites": [["V", "2a", 0, 0, 0], ["Ni", "4d", 0, 0.5, 0.25], ["Pd", "2b", 0, 0, 0.5]], "relaxed_in": "r²SCAN", "starting_structure": "a calculated one from the Alexandria database"}, "ground_state": {"method": "r²SCAN", "program": "dft", "energy_above_hull_meV_per_atom": 69, "magnetic_order": "antiferromagnetic"}, "notes_on_the_results": {"notes": ["In the calculated order, spins are opposed in all of the V–V pairs at 3.64 Å and in half at 4.47 Å. The real crystal's pattern can be another.", "Spin–orbit coupling is added to the collinear state by second variation. In r²SCAN the spin moments within atomic spheres are V ±0.83, Pd ±0.04 μB.", "The easiest direction is [110]. Spins along c cost 0.0264 meV per magnetic atom more, and along [1 −1 0], the hardest, 0.1028. The barrier between the first two is K = 0.087 MJ/m³, to within about 0.019 from the k-points and how they are summed. The order has less symmetry than the crystal, and this is for the domain whose spins are reversed by the shortest step along [1 −1 1] and kept by that along [111].", "In meV per magnetic atom, the energy along c less that along [110] is made of +0.0302 from spin–orbit coupling in second variation with smearing, −0.0030 from removing the smearing and −0.0008 from the dipolar fields between the atoms (without a sample's shape). Half the change in each element's spin–orbit energy is V +0.0404, Ni +0.0156, Pd −0.0235. That splits what two elements cause together equally between them, and would add up to the first part if second order were exact.", "Orbital moments are means over a site's atoms, projected on orthogonalised (Löwdin) atomic orbitals, in second variation, and positive where parallel to the atom's spin.", "The dipolar part is summed over the spin density of the run without spin–orbit coupling. It leaves out each atom's field on itself, taking an atom to be all the points that lie nearest to it. With touching spheres as the atoms, it would be −0.0006 meV per magnetic atom, in place of −0.0008.", "In its projected form, r²SCAN sees the spin density only along the direction that is being tested, so a tilt of the spins away from that direction has no exchange field.", "The finest k-mesh has 4,000 points. The directions' energies are summed on it by tetrahedra, which have no smearing but converge more slowly with the k-mesh. The density, the spin and orbital moments and the elements' shares have a Gaussian smearing of 0.1 eV. The PAW data and the cutoff, of 528 eV, are the defaults of the DFT code."]}, "run_times": {"this_property": ["r²SCAN single point (8 atoms, 500 k-points, spin-polarised): 74 s on 4 vCPUs (Intel Xeon).", "NumPy and SciPy, dipolar sum over the spin density: 9 s on 4 vCPUs (Intel Xeon).", "r²SCAN single point with force-theorem magnetic anisotropy, continued from the converged state (8 atoms, 500 k-points, 4,000-point k-mesh for the non-self-consistent bands, spin-polarised): 13 min on 4 vCPUs (Intel Xeon).", "Together these used 58 vCPU-minutes."]}}